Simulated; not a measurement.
{"formula": "Zr3Al3C", "space_group": "Fd-3m", "property": "Bader charges", "method": {"name": "r²SCAN, with Bader's analysis of the density", "program": "our DFT code", "known_error": "In our tests on over 100 crystals, our DFT code's and VASP's mean charges of an element differed by 0.01 e in the median, and by about 0.3 e at most, in perchlorates, where our DFT code's match a calculation with all the electrons."}, "notes": ["Sites are numbered by element in the order of the structure's list, and are given only where an element's atoms differ by 0.05 e or more.", "A Bader charge is not an oxidation state: in a salt it's usually smaller, and in an alloy it also counts how the atoms share the space.", "Our own script averages the atoms' charges, and gives any maximum of the density on a bond between two like atoms of a non-metal or metalloid to those atoms.", "Electrons between the atoms, as in an electride, count as an atom's unless the density has a maximum there."], "values": {"mean_charges_e": {"Zr": 1.36, "Al": -0.64, "C": -2.16}, "charges_of_unlike_sites_e": {"Al1": -0.56, "Al2": -0.67}, "mean_basin_volumes_Å3": {"Zr": 15.3, "Al": 19.5, "C": 14.4}}, "structure": {"origin_choice": 2, "cell": {"a": 12.393}, "sites": [["Zr", "48f", 0.4398, 0.125, 0.125], ["Al", "16c", 0, 0, 0], ["Al", "32e", 0.2095, 0.2095, 0.2095], ["C", "16d", 0.5, 0.5, 0.5]], "relaxed_in": "r²SCAN", "starting_structure": "a calculated one from the Alexandria database"}, "ground_state": {"method": "r²SCAN", "program": "our DFT code", "energy_above_hull_meV_per_atom": 79, "magnetic_order": "none"}, "run_times": {"this_property": ["Our DFT code, r²SCAN single point with Bader charges (28 atoms, 6×6×6 k-mesh): 12 s on 16 vCPUs (AMD EPYC)."]}}